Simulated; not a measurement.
{"formula": "PbCuVO4(OH)", "space_group": "Pnma", "property": "relaxed structure and formation energy", "method": {"name": "r²SCAN", "program": "dft", "known_error": "On oxides and halides in our tests, it missed measured formation enthalpies by 0.07 eV per atom and volumes by 1% on average. Its competing phases and elements may have used any of our builds. Put on one zero, their energies agreed within 0.13 meV per atom in nine of ten, but about one magnetic run in fifty ended in another state."}, "notes": ["The values with spin–orbit coupling rest on a further run, with no atom moved and the spins started along c. All the others leave it out. In our tests on four compounds of Pb, formation energies lay 0.12 eV per atom below measured enthalpies on average without the coupling, and 0.03 below with it.", "The hull is built from a list of measured and predicted phases of these elements, in the same method. Most of those were relaxed by a learned potential and then loosely by DFT, which in a few left the potential's cell as it was.", "In our tests the cohesive energies of 22 transition metals missed by 0.4 eV per atom on average, and a compound carries its elements' errors in proportion.", "Without spin–orbit coupling, which lowers free atoms of Tl, Pb, Bi and Po, the cohesive energy is too high.", "A label such as O1 counts that element's sites, in the structure's order.", "Our list of phases has no other structure of this formula, so none was compared.", "r²SCAN binds monovalent Cu in oxides too weakly against divalent Cu and the metal, by about 0.1 eV for each Cu atom in our test against measurement. So it makes Cu₂O unstable against CuO and Cu, though the real one is stable.", "r²SCAN can choose the wrong magnetic order, or give one to a crystal that really has none."], "caution": "Some of these results are doubtful; see the notes after them.", "structure": {"cell": {"a": 7.729, "b": 6.05, "c": 9.199}, "sites": [["Pb", "4c", 0.1388, 0.25, 0.3313], ["Cu", "4a", 0, 0, 0], ["V", "4c", 0.1149, 0.25, 0.6993], ["O", "4c", 0.1381, 0.25, 0.062], ["O", "4c", 0.2884, 0.25, 0.5877], ["O", "4c", 0.4432, 0.25, 0.9125], ["O", "8d", 0.1113, 0.0052, 0.8035], ["H", "4c", 0.2485, 0.25, 1.0083]], "relaxed_in": "r²SCAN", "before_relaxation": {"source": "a measured one from the Crystallography Open Database", "space_group": "Pnma", "cell": {"a": 7.667, "b": 6.053, "c": 9.316}, "sites": [["Pb", "4c", 0.1319, 0.25, 0.3263], ["Cu", "4a", 0, 0, 0], ["V", "4c", 0.1222, 0.25, 0.6939], ["O", "4c", 0.137, 0.25, 0.063], ["O", "4c", 0.297, 0.25, 0.581], ["O", "4c", 0.447, 0.25, 0.915], ["O", "8d", 0.1153, 0.007, 0.7954], ["H", "4c", 0.21, 0.25, 0.98]]}}, "values": {"formation_energy_eV_per_atom": -1.705, "energy_above_hull_meV_per_atom": 0, "cohesive_energy_eV_per_atom": 4.81, "band_gap_eV": 1.49, "gap_is_direct": false, "least_direct_gap_eV": 1.58, "density_g_per_cm3": 6.22, "volume_Å3_per_atom": 11.95, "magnetic_order": "antiferromagnetic", "kind_of_order_is_decided_in_this_method": true, "net_moment_μB_per_formula_unit": 0.0, "formation_energy_with_spin_orbit_eV_per_atom": -1.667, "band_gap_with_spin_orbit_eV": 1.47, "dimensions_of_bonding": 3, "is_polar": false, "nearest_neighbours_Å": {"O–H": 0.99, "V–O": 1.68, "Cu–O": 1.94, "Pb–O": 2.48}, "neighbours": {"Pb": "7 O at 2.48 to 2.80 Å [2 more O at 3.18 Å]", "Cu": "6 O (2 at 1.94, 2 at 2.00 and 2 at 2.37 Å) [CuO₆ octahedron, uneven bonds]", "V": "4 O (1 at 1.68, 1 at 1.69 and 2 at 1.76 Å) [VO₄ tetrahedron, angles 105 to 114°]", "O1": "1 H at 0.99 Å, 2 Cu at 1.94 Å (Cu–O–Cu 103°) and 1 Pb at 2.48 Å", "O2": "1 V at 1.69 Å, 2 Cu at 2.37 Å and 1 Pb at 2.63 Å", "O3": "1 V at 1.68 Å and 1 Pb at 2.80 Å (V–O–Pb 95°)", "O4": "1 V at 1.76 Å, 1 Cu at 2.00 Å (V–O–Cu 121°) and 2 Pb at 2.49 and 2.77 Å", "H": "1 O at 0.99 Å, facing 1 O at 1.74 Å (O–H···O 180°)"}, "shortest_distances_of_other_pairs_Å": {"Cu–Cu": 3.03, "Cu–V": 3.28, "Pb–V": 3.39, "Pb–Cu": 3.53, "V–V": 3.98}, "lowest_mixture_of_other_formulas": [{"formula": "Pb2V2O7", "space_group": "P2_1/c", "share_of_atoms": 0.611, "formation_energy_eV_per_atom": -2.194, "structure_is_from": "the Materials Project"}, {"formula": "CuO", "space_group": "C2/c", "share_of_atoms": 0.222, "formation_energy_eV_per_atom": -0.771, "structure_is_from": "the Materials Project"}, {"formula": "H2O", "space_group": "Cmc2_1", "share_of_atoms": 0.167, "formation_energy_eV_per_atom": -1.045, "structure_is_from": "the Materials Project"}], "energy_above_that_mixture_meV_per_atom": -19}, "measured": ["Measured at an unlisted temperature: a = 7.667 Å, b = 6.053 Å and c = 9.316 Å (Cooper and Hawthorne, The Canadian Mineralogist 33, 1119, 1995; COD 9004394). The relaxed volume is 0.5% smaller. In the measured cell, the relaxed fractional coordinates put every atom but H within 0.10 Å of its measured place, and every H within 0.40 Å. A measured place of H is often rough, above all where it was found with X-rays, which hardly see H and put it too near the atom that it is bonded to.", "Measured: density 6.19 g/cm³ (mottramite, calculated from X-ray cell).", "Measured: density 5.9 g/cm³ (mottramite).", "Measured: volume 12.01 Å³/atom (diffraction)."], "notes_on_the_results": {"notes": ["DFT reaches this structure both by itself and after a learned potential has taken the relaxation's first steps. No distortion of lower symmetry was looked for, except any that an order of spins or orbitals brings, so the crystal may be unstable against one.", "Through its 7 O, Pb shares edges with 2 Pb, 4 Cu and 1 V, and corners with 4 V. Through its 6 O, Cu shares edges with 4 Pb and 2 Cu, and corners with 4 V. Through its 4 O, V shares an edge with 1 Pb, and corners with 4 Pb and 4 Cu.", "The formation energy is relative to fcc Pb, fcc Cu, bcc V, O₂ molecules and H₂ molecules.", "The relaxed crystal is itself among the listed phases, one from the Materials Project, and the Materials Project or the COD lists a sample in its space group.", "The band gap is indirect, from Γ to the zone-boundary point k = (0, 0.5, 0). The least direct gap lies at the zone-boundary point k = (0, 0.5, 0). Here k is in the reciprocal axes of the conventional cell.", "Without a U, the gap in r²SCAN of a compound with moments on an open d shell can be several times too narrow."]}, "run_times": {"relaxation_and_ground_state": ["The learned potential PET-OMat, first guess at the structure, which DFT may not use (36 atoms): 9 s on 4 vCPUs (Intel Xeon).", "r²SCAN single point, 5 runs (36 atoms, 24 k-points): from 19 s (light settings) to 27 s (spin-polarised) on 4 vCPUs (AMD EPYC), summing to 1.9 min.", "r²SCAN single point, 14 runs (spin-polarised): from 13 s (36 atoms, 24 k-points, light settings) to 40 s (72 atoms, 16 k-points, light settings) on 16 vCPUs (AMD EPYC), summing to 5.1 min.", "r²SCAN relaxation, 3 runs (36 atoms, spin-polarised): from 29 s (24 k-points, 7 steps) to 64 s (90 k-points, 6 steps) on 16 vCPUs (AMD EPYC), summing to 2.1 min.", "r²SCAN single point with band energies, 4 runs (36 atoms, spin-polarised): from 15 s (16 k-points, bands at 13 k-points) to 53 s (90 k-points, bands at 76 k-points) on 16 vCPUs (AMD EPYC), summing to 2.6 min.", "r²SCAN+SOC single point with band energies (36 atoms, 16 k-points, bands at 13 k-points): 58 s on 16 vCPUs (AMD EPYC).", "Together these used 3.0 vCPU-hours."]}}